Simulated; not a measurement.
{"formula": "Ba8Pd3Cu", "space_group": "R-3m", "property": "plasma frequency and Fermi velocity", "method": {"name": "r²SCAN+rVV10", "program": "The DFT code and BoltzTraP2 26.3.1", "known_error": "In our tests on 28 metals, its plasma frequencies missed the measured ones by 13% in the median and were mostly too high, most of all in the magnets Fe and FeSn, at 1.7 and 2.6 times the measured."}, "notes": ["BoltzTraP2 interpolated the bands from 344 irreducible k-points. The sums over the Fermi surface are at 300 K, without spin–orbit coupling. The plasma frequency is Drude's, unscreened. All electrons are taken to have one mean free path λ, which isn't calculated. Correlations that make electrons heavier are left out.", "These are the figures of the magnetic order that is given, and can change much with that order.", "The remaining notes are on the crystal's structure and ground state.", "r²SCAN+rVV10 can give a metal moments that are too large, or that the real one lacks, and can choose the wrong order."], "caution": "The crystal's structure or ground state is in some doubt; see the notes after the results.", "structure": {"cell": {"a": 9.217, "c": 21.769}, "sites": [["Ba", "6c", 0, 0, 0.2458], ["Ba", "18h", 0.1636, 0.8364, 0.0879], ["Pd", "9d", 0.5, 0, 0.5], ["Cu", "3b", 0, 0, 0.5]], "relaxed_in": "r²SCAN+rVV10", "starting_structure": "a calculated one from the Alexandria database"}, "values": {"plasma_frequency_eV": 2.23, "rms_fermi_velocity_1e5_m_per_s": 3.79, "resistivity_times_mean_free_path_1e-16_ohm_m2": 40.3, "lowest_plasma_frequency_eV": 2.18, "highest_plasma_frequency_eV": 2.26, "resistivity_times_mean_free_path_along_best_axis_1e-16_ohm_m2": 39.3, "resistivity_times_mean_free_path_along_worst_axis_1e-16_ohm_m2": 42.7, "spin_polarisation_of_current_percent": 52}, "ground_state": {"method": "r²SCAN+rVV10", "program": "dft", "energy_above_hull_meV_per_atom": 27, "magnetic_order": "ferromagnetic", "kind_of_order_is_decided_in_this_method": false}, "notes_on_the_results": {"notes": ["The plasma frequency is 2.26 eV in the ab plane and 2.18 along c, with a root mean square of 2.23.", "The resistivity times λ is 39.3 × 10⁻¹⁶ Ω m² in the ab plane and 42.7 along c, with a harmonic mean of 40.3.", "The mean plasma frequency is 1.94 eV for the majority spin and 1.10 eV for the minority spin, which add in squares. In these sums the two spins have 0.37 and 0.22 states per eV and atom, with root-mean-square velocities of 4.20 and 3.03 × 10⁵ m/s. With one relaxation time, the current's spin polarisation is 52%, in favour of the majority spin.", "The remaining notes are on the crystal's structure and ground state.", "The magnetic order is undecided, since no order with opposed spins was tried."]}, "run_times": {"this_property": ["r²SCAN+rVV10 single point with band energies, 7 runs (12 atoms, 6×6×6 k-mesh, spin-polarised): from 42 s (bands at 26 k-points) to 2.2 min (bands at 320 k-points) on 16 vCPUs, summing to 9.3 min.", "BoltzTraP2, band interpolation and Boltzmann transport, 4 runs (12 atoms, 14 bands): from 3 s (146 irreducible k-points) to 5 s (49 irreducible k-points) on 4 vCPUs (Intel Xeon), summing to 17 s.", "Together these used 2.5 vCPU-hours."]}}